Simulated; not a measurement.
{"formula": "RbNa2AlH6", "space_group": "R3", "property": "band gap", "method": {"name": "HSE06, without phonons or spin–orbit coupling, but for the values that name the coupling", "program": "dft", "known_error": "In our tests on 150 semiconductors to which it gave 1 to 4 eV, HSE06 missed the measured gap by 0.3 eV on average, and was up to about 1 eV too narrow in ionic ones."}, "notes": ["HSE06's band edges were sought on its k-mesh, at points where the ground state's bands lie at or near their edges, and where its own levels pointed to a narrower gap. So a place that symmetry doesn't fix is usually taken from those bands, and is only rough.", "Coordinates of k are in the reciprocal axes of the conventional cell."], "structure": {"cell": {"a": 5.625, "c": 15.446}, "sites": [["Rb", "3a", 0, 0, 0], ["Na", "3a", 0, 0, 0.2323], ["Na", "3a", 0, 0, 0.7572], ["Al", "3a", 0, 0, 0.5625], ["H", "9b", 0.0532, 0.2899, 0.5012], ["H", "9b", 0.1467, 0.7575, 0.3004]], "relaxed_in": "r²SCAN", "starting_structure": "a calculated one from the Alexandria database"}, "values": {"band_gap_eV": 3.67, "gap_type": "indirect", "valence_top_at": "zone-boundary point k = (0, 0.5, 1)", "conduction_bottom_at": "Γ", "least_direct_gap_eV": 4.18, "least_direct_gap_at": "near k = (0, 0, 0.21)", "band_gap_with_spin_orbit_eV": 3.67}, "ground_state": {"method": "r²SCAN", "program": "dft", "energy_above_hull_meV_per_atom": 63, "band_gap_eV": 3.16, "magnetic_order": "none"}, "notes_on_the_results": {"notes": ["Spin–orbit coupling doesn't change the gap in r²SCAN on this structure, and so is taken not to change HSE06's."]}, "run_times": {"this_property": ["HSE06 single point with band energies (10 atoms, 50 k-points, bands at 4 k-points): 13 s on 16 vCPUs (Intel Xeon).", "r²SCAN+SOC single point with band energies (10 atoms, 4×4×4 k-mesh, with a search for the band edges over many further k-points): 9 s on 16 vCPUs (Intel Xeon).", "Together these used 5.9 vCPU-minutes.", "Of these, the runs added for a study of the band edges with spin–orbit coupling (methods run: r²SCAN+SOC) used 2.4 vCPU-minutes.", "A calculation may also rest on runs that weren't added for it."]}}